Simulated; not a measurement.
{"formula": "ZrTi7N8", "space_group": "Fm-3m", "property": "electric field gradients and quadrupole couplings", "method": {"name": "r²SCAN", "program": "dft", "known_error": "In our tests on 74 crystals, 83 quadrupole couplings of various elements lay typically 10% from the measured ones, and within 25% four times in five, though small ones can be far off."}, "notes": ["The gradients are for atoms at rest. Vzz is the tensor's principal value of largest size. A coupling is the size of eQVzz/h, for the isotope's tabulated quadrupole moment Q (Stone, IAEA, INDC(NDS)-0833, 2021). A site's number counts its element's sites in the structure's order."], "structure": {"cell": {"a": 8.569}, "sites": [["Zr", "4a", 0, 0, 0], ["Ti", "4b", 0.5, 0.5, 0.5], ["Ti", "24d", 0, 0.25, 0.25], ["N", "8c", 0.25, 0.25, 0.25], ["N", "24e", 0.2561, 0, 0]], "relaxed_in": "r²SCAN", "starting_structure": "an ordered model of a disordered alloy, made by putting other elements into a structure from the Materials Project or the Crystallography Open Database and relaxing it with the learned potential PET-OMat"}, "values": {"sites": {"Zr": {"Vzz_1e21_V_per_m2": 0.0}, "Ti1": {"Vzz_1e21_V_per_m2": 0.0}, "Ti2": {"Vzz_1e21_V_per_m2": 0.19, "asymmetry": 0.23, "isotope": "49Ti", "quadrupole_coupling_size_MHz": 1.12, "highest_NQR_line_MHz": 0.239}, "N1": {"Vzz_1e21_V_per_m2": 0.0}, "N2": {"Vzz_1e21_V_per_m2": -0.94, "asymmetry": 0.0, "Vzz_axis": "along ⟨100⟩ (along its bonds to Ti and Zr)", "isotope": "14N", "quadrupole_coupling_size_MHz": 0.466, "highest_NQR_line_MHz": 0.349}}}, "ground_state": {"method": "r²SCAN", "program": "dft", "energy_above_hull_meV_per_atom": 33, "magnetic_order": "none"}, "notes_on_the_results": {"notes": ["By Löwdin's projections, N2's p orbital along the axis of Vzz holds 1.44 electrons, and the two across it 1.43 each on average. These counts move charge from anions to cations, so they compare only between sites with like neighbours, and to about 0.03 electron. In our tests an imbalance of under 0.2 electron followed the gradient poorly.", "At Ti2, a coarser mesh of k-points may change the gradient by up to a quarter, or by 0.04 × 10²¹ V/m² where it is small."]}, "run_times": {"this_property": ["r²SCAN single point with electric field gradients, 2 runs (16 atoms): 11 s (8×8×8 k-mesh) and 17 s (11×11×11 k-mesh) on 4 vCPUs.", "r²SCAN single point (16 atoms, 11×11×11 k-mesh): 18 s on 4 vCPUs (AMD EPYC).", "Together these used 3.1 vCPU-minutes."]}}